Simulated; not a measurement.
{"formula": "Y2Mg3Ga2", "space_group": "C2/m", "property": "optical response and colour of a metal", "method": {"name": "r²SCAN", "program": "dft", "known_error": "In our tests on 21 metals, its reflectance near 633 nm missed the measured one by 4 percentage points in the median, but by 19 to 28 in copper, TiN and AuAl₂, and in an earlier test by 38 in VN."}, "notes": ["The spectrum is that of independent particles, without local fields or spin–orbit coupling. The free electrons' damping isn't calculated, but taken as 0.1 eV. The transitions between bands are smeared by 0.1 eV, and their lifetimes, which would smooth peaks and dips, are left out.", "A reflectance is a flat surface's at normal incidence, and the colour is that of its mirror reflection in daylight. They and ε are means over polarisations. The film is free-standing and has that mean ε, and the sunlight is AM1.5G. The sphere is far smaller than the wavelength, and a value for a range is a mean over photon energy.", "The lowest plasmon is taken as the first energy at which ε₁ rises through zero with an ε₂ under 2, or under 5 if that zero is sharp. The strongest peak of energy loss can lie far higher. Over 8 eV ε₁ often grazes zero, so the plasmon can be many eV wide, and another zero could have counted. Its energy hasn't been tested against measurement."], "values": {"unscreened_plasma_energy_of_free_electrons_eV": 3.7, "least_unscreened_plasma_energy_over_polarisations_eV": 2.99, "polarisation_of_plasmon_and_onset": "in the direction in which the crystal conducts best", "lowest_plasmon_eV": 12.78, "interband_onset_eV": null, "reflectance_percent": {"450 nm": 48, "550 nm": 55, "633 nm": 57, "650 nm": 57}, "permittivity_at_633_nm": {"ε1": -4.5, "ε2": 18}, "interband_ε2": {"0.5 eV": 55, "0.75 eV": 46, "1 eV": 36, "1.25 eV": 21, "1.5 eV": 19, "2 eV": 17, "3 eV": 11, "5 eV": 6.1}, "plasmonic_quality_−ε1/ε2_at_633_nm": 0.25, "colour_CIELAB": {"L*": 79, "a*": 1, "b*": 6, "C*": 6}, "sunlight_absorbed_by_an_opaque_piece_percent": 40, "daylight_through_a_10_nm_film_percent": 30, "width_of_hyperbolic_range_eV": 0.0, "absorption_of_a_small_sphere_in_water_um2_per_um3": {"400 to 700 nm": 20, "700 to 1350 nm": 6.4}, "mean_interband_ε2_from_800_to_2500_nm": 34}, "structure": {"cell": {"a": 10.743, "b": 4.322, "c": 7.099, "beta": 97.31}, "sites": [["Y", "4i", 0.3733, 0, 0.644], ["Mg", "2a", 0, 0, 0], ["Mg", "4i", 0.3192, 0, 0.1417], ["Ga", "4i", 0.0875, 0, 0.6388]], "relaxed_in": "r²SCAN", "starting_structure": "a calculated one from the Alexandria database"}, "ground_state": {"method": "r²SCAN", "program": "dft", "energy_above_hull_meV_per_atom": 88, "magnetic_order": "none"}, "notes_on_the_results": {"notes": ["The free electrons' plasma energy is 3.70 eV (4.2 along b, 3.8 at 41° from c and 3.0 at 33° from a). The plasmon is given for light polarised in the direction in which the crystal conducts best. That polarisation's ε₁ first rises through zero at 2.71 eV, but with an ε₂ of 9.8 that is too damped to count as a plasmon. The lowest zero that is sharp, or has little loss, is the plasmon at 12.78 eV.", "For light polarised in the direction in which the crystal conducts best, the ε₂ of the transitions between bands is already over 1 at 0.3 eV, the lowest energy that is looked at, so no onset is given. A clear window, in which it stays under 1 just above the plasmon, is looked for only where the plasmon lies under 5 eV.", "At 633 nm, depending on the polarisation, the reflectance runs from 56 to 59%, a contrast of 3 points.", "The absorption of a small sphere of it in water has no strong, clear peak between 0.5 and 5 eV, but rises to 90 μm² per μm³ by 5 eV. The sphere's plasmon needs ε₁ near −3.5 and a small ε₂.", "From 3.26 eV to 3.60 eV, ε₁ is negative for one polarisation and positive for another, and that is the widest of several such stretches. But to count as hyperbolic it has to be larger in size than ε₂ in both, and no such range is 0.05 eV wide. Within that stretch it comes nearest at 3.40 eV, where ε is −6.2 + 12i at 18° from c and 0.73 + 8.7i at 11° from a."]}, "run_times": {"this_property": ["r²SCAN single point with independent-particle optics (7 atoms, 360 k-points, 97 bands, k·p interpolation between the k-points): 3.0 min on 4 vCPUs (Intel Xeon)."]}}